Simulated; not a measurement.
{"formula": "CsSmGeSe4", "space_group": "P2_12_12_1", "property": "relaxed structure and ground state", "method": {"name": "PBEsol", "program": "our DFT code", "in_general": "The crystal is relaxed with density functional theory in our DFT code, a plane-wave PAW code, using PBEsol, a GGA functional, with spin. DFT starts from a learned potential's guess (PET-MAD or PET-OMat) where that lies near the starting structure, and from the starting structure too where the guess goes far. A few collinear magnetic orders are tried wherever a moment survives, and the relaxation keeps the starting symmetry unless such an order lowers it. All this is at 0 K, for perfectly ordered crystals, without zero-point energy, spin–orbit coupling, a Hubbard U or long-range dispersion forces.", "caveats": ["Sm's empty 4f level may really lie below the conduction band, and narrow the gap.", "Holding 4f in the core can leave false steps in formation energy against La and Lu, which keep it in the valence. We haven't measured them in PBEsol. A frozen 4f shell overstates the lanthanides' contraction. In our r²SCAN tests against measured cells, insulators' volumes were typically 2% too large with Pr or Nd and 1 to 2% too small with Dy to Tm, against 0.5% too large with Y, La or Lu.", "Our PAW files hold the 4f electrons of Sm in the core, as those of a trivalent ion, so its 4f moments and levels are left out unless a method treats that shell by name."]}, "notes": ["Sm is calculated as trivalent, with its 4f electrons held in the core, so their moment and levels are left out. Its PAW file is pslibrary's, regenerated by Quantum ESPRESSO 7.5's atomic code with an added f projector that was set by agreement with VASP.", "Holding 4f in the core can leave false steps in formation energy against La and Lu, which keep it in the valence. We haven't measured them in PBEsol. A frozen 4f shell overstates the lanthanides' contraction. In our r²SCAN tests against measured cells, insulators' volumes were typically 2% too large with Pr or Nd and 1 to 2% too small with Dy to Tm, against 0.5% too large with Y, La or Lu. Sm's empty 4f level may really lie below the conduction band, and narrow the gap."], "values": {"volume_Å3_per_atom": 30.72, "density_g_per_cm3": 5.19, "formation_energy_eV_per_atom": -1.161, "band_gap_eV": 1.57, "least_direct_gap_eV": 1.6, "magnetic_order_without_4f_moments": "none"}, "structure": {"cell": {"a": 6.711, "b": 7.019, "c": 18.263}, "sites": [["Cs", "4a", -0.0184, 0.0061, 0.0309], ["Sm", "4a", 0.2062, 0.5167, 0.7269], ["Ge", "4a", 0.2108, 0.0175, 0.3342], ["Se", "4a", 0.0519, 0.7388, 0.8561], ["Se", "4a", 0.0657, 0.5142, 0.0886], ["Se", "4a", 0.0937, 0.2605, 0.8487], ["Se", "4a", 0.1008, 0.088, 0.2147]], "relaxed_in": "PBEsol", "starting_structure": "a measured one from the Crystallography Open Database", "before_relaxation": {"space_group": "P2_12_12_1", "cell": {"a": 6.707, "b": 7.067, "c": 18.334}, "sites": [["Cs", "4a", 0.007, 0.0073, 0.0307], ["Sm", "4a", 0.2068, 0.5184, 0.7265], ["Ge", "4a", 0.2108, 0.0177, 0.3356], ["Se", "4a", 0.0556, 0.7395, 0.8564], ["Se", "4a", 0.0641, 0.5145, 0.0879], ["Se", "4a", 0.0958, 0.2576, 0.8492], ["Se", "4a", 0.1034, 0.0794, 0.2161]]}}, "measured": ["Measured at 298 K: a = 6.707 Å, b = 7.067 Å and c = 18.334 Å (Martin and Dorhout, Inorganic Chemistry, 2003; COD 4310304). The relaxed volume is 1.0% smaller. In the measured cell, the relaxed fractional coordinates put every atom within 0.18 Å of its measured place."], "notes_on_the_results": {"notes": ["Relaxed CsSmGeSe₄: space group P2_12_12_1, 28 atoms in the primitive cell, 30.72 Å³ per atom, 5.19 g/cm³", "Neighbours: Cs has 9 Se (8 at 3.50 to 3.94 and 1 at 4.49 Å) and 3 Ge (1 at 4.15, 1 at 4.42 and 1 at 4.54 Å) [1 more Se at 4.68 Å]. Sm has 7 Se at 2.95 to 3.07 Å. Ge has 4 Se (1 at 2.33, 1 at 2.36 and 2 at 2.37 Å) [GeSe₄ tetrahedron, angles 102 to 117°]. Se1 and Se3 have 1 Ge at 2.37 Å, 2 Sm at 2.96 to 3.02 Å and 2 Cs at 3.73 to 3.94 Å. Se2 has 1 Ge at 2.33 Å, 1 Sm at 2.96 Å and 4 Cs (3 at 3.55 to 3.76 and 1 at 4.49 Å). Se4 has 1 Ge at 2.36 Å, 2 Sm at 2.95 and 3.07 Å and 1 Cs at 3.50 Å. The shortest Sm–Ge distance is 3.51 Å.", "DFT ends in this structure both from the starting structure and from a learned potential's guess.", "Formation energy: −1.161 eV per atom, from bcc Cs (space group Im-3m), rhombohedral Sm (space group R-3m), Ge (space group Fd-3m) and trigonal Se (space group P3_121).", "Magnetism: no moments survive from a start with parallel spins. Sm's 4f moment is left out, since its 4f electrons are held in the core.", "Band gap (PBEsol): 1.57 eV, indirect, from Γ to the zone-boundary point k = (0.5, 0, 0). The least direct gap is 1.60 eV, at Γ. Here k is in the reciprocal axes of the conventional cell."]}, "run_times": {"this_calculation": ["The learned potential PET-OMat, first guess at the structure, which DFT may not use (28 atoms): 8 s on 4 vCPUs (AMD EPYC).", "Our DFT code, PBEsol single point, 3 runs (28 atoms): from 2.9 min to 3.5 min (both of those: 12 k-points, spin-polarised) on 4 vCPUs (Intel Xeon), summing to 9.3 min.", "Our DFT code, PBEsol relaxation (28 atoms, 12 k-points, 7 steps): 61 s on 16 vCPUs (AMD EPYC).", "Our DFT code, PBEsol relaxation, 2 runs (28 atoms): 2.6 min (12 k-points, 6 steps) and 3.4 min (8 k-points, 5 steps) on 4 vCPUs.", "Our DFT code, PBEsol single point with band energies, 2 runs (28 atoms, 12 k-points): 67 s (bands at 16 k-points) and 2.0 min (bands at 33 k-points) on 16 vCPUs (Intel Xeon).", "Together these used 2.1 vCPU-hours."]}}